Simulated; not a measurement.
{"formula": "NiCo3Cr8S16", "space_group": "R3m", "property": "band gap", "method": {"name": "HSE06, without phonons or spin–orbit coupling", "program": "dft", "known_error": "In our tests on 44 magnetic insulators of 3d metals, HSE06 missed the measured gap, mostly an edge of absorption, by 0.7 eV on average, and was usually too wide."}, "notes": ["HSE06 can open a false gap in a magnetic chalcogenide, pnictide or intermetallic compound of V, Cr, Fe, Co or Ni that is really a metal, or make a real gap far too wide: in one of our tests three times the measured one.", "The remaining notes are on the crystal's structure and ground state.", "r²SCAN's large moments can open a gap in a chalcogenide or pnictide of Fe, Co or Ni that is really a metal, as FeSe is, though a real gap may also be over twice as wide.", "r²SCAN can choose the wrong magnetic order, or give one to a crystal that really has none."], "caution": "The crystal's structure or ground state is in some doubt; see the notes after the results.", "values": {"band_gap_eV": 1.67, "gap_type": null, "least_direct_gap_eV": null}, "structure": {"cell": {"a": 6.99, "c": 34.375}, "sites": [["Ni", "3a", 0, 0, -0.001], ["Co", "3a", 0, 0, 0.1249], ["Co", "3a", 0, 0, 0.5], ["Co", "3a", 0, 0, 0.6249], ["Cr", "3a", 0, 0, 0.3139], ["Cr", "3a", 0, 0, 0.8124], ["Cr", "9b", 0.1657, 0.8343, 0.3959], ["Cr", "9b", 0.1671, 0.8329, 0.8957], ["S", "3a", 0, 0, 0.1911], ["S", "3a", 0, 0, 0.4337], ["S", "3a", 0, 0, 0.6913], ["S", "3a", 0, 0, 0.9328], ["S", "9b", 0.1551, 0.8449, 0.2699], ["S", "9b", 0.1556, 0.8444, 0.7695], ["S", "9b", 0.1738, 0.8262, 0.0231], ["S", "9b", 0.1771, 0.8229, 0.5221]], "relaxed_in": "r²SCAN", "starting_structure": "a calculated one from the Alexandria database"}, "ground_state": {"method": "r²SCAN", "program": "dft", "energy_above_hull_meV_per_atom": 5, "band_gap_eV": 0.47, "magnetic_order": "antiferromagnetic", "kind_of_order_is_decided_in_this_method": false}, "notes_on_the_results": {"notes": ["Whether the gap is direct is left open, since the calculated cell, of 56 atoms, is nearly 4 copies of a smaller one, whose bands it folds together.", "The remaining notes are on the crystal's structure and ground state.", "The magnetic order is undecided, since the lowest states are too close to rank with confidence."]}, "run_times": {"this_property": ["HSE06 single point with band energies (56 atoms, 16 k-points, bands at 3 k-points, spin-polarised): 6.5 min on 32 vCPUs (AMD EPYC)."]}}